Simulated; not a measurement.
{"formula": "AgHgPS4", "space_group": "Pc", "property": "Seebeck coefficient against doping and temperature", "of": {"carriers": "holes"}, "method": {"name": "Boltzmann equation at a constant relaxation time, on HSE06's bands with spin–orbit coupling, as our own script fitted them to its levels and r²SCAN's", "program": "The DFT code and BoltzTraP2 26.3.1", "known_error": "In our only tests with gaps over 1 eV in r²SCAN, on three oxides and TiCoSb, whose gaps reach 2.2 eV, it fell short of all 14 measured coefficients, typically by a third."}, "notes": ["BoltzTraP2 interpolated the bands from 178 k-points that symmetry leaves distinct, and misses further points near the edges by about 2 meV.", "Each mass is that of one parabolic band with as many holes and the same conductivity or Seebeck coefficient.", "The values without an axis are for grains of all orientations side by side. In so low a symmetry the axes are the conductivity's principal ones, which are found anew at each doping and temperature.", "While one sign of carrier conducts, the coefficient depends on how the relaxation time changes with energy, and not on its length. The second set of values has scattering in proportion to the density of states, which in doped crystals missed measurements by more, nearly always falling short, and sometimes had the wrong sign.", "The highest power factor is sought among the dopings of 10¹⁷ to 10²¹ per cm³ that give the coefficient the carriers' own sign, and leave the Fermi level within 0.5 eV of the gap.", "Doping only moves the Fermi level in the static crystal's bands, which is crude at 10²¹ per cm³. Phonon drag and polarons are left out, and whether the crystal can be so doped or so heated isn't calculated.", "The remaining notes are on the crystal's structure and ground state.", "r²SCAN puts Cu's and Ag's filled d levels too high, so such a compound's gap is typically 0.6 to 1.1 eV too narrow, and can close."], "structure": {"cell": {"a": 6.32, "b": 6.486, "c": 9.835, "beta": 129.13}, "sites": [["Ag", "2a", 0, 0.1379, 0], ["Hg", "2a", 0.2457, 0.3156, 0.745], ["P", "2a", 0.49, 0.1839, 0.4963], ["S", "2a", 0.1302, 0.3091, 0.2832], ["S", "2a", 0.4294, 0.1193, 0.0261], ["S", "2a", 0.6225, 0.3478, 0.7172], ["S", "2a", 0.7762, 0.2148, 0.4602]], "relaxed_in": "r²SCAN", "starting_structure": "a calculated one from the Open Quantum Materials Database"}, "values": {"net_doping_per_cm3": [1e+18, 1e+19, 1e+20, 1e+21], "seebeck_coefficient_microvolt_per_K": {"300 K": [500, 306, 143, 33], "600 K": [614, 417, 229, 82], "900 K": [687, 489, 296, 129]}, "seebeck_coefficient_with_scattering_by_density_of_states_microvolt_per_K": {"300 K": [426, 232, 68, -24], "600 K": [528, 331, 144, -2], "900 K": [600, 402, 208, 37]}, "seebeck_coefficient_by_axis_microvolt_per_K": {"best conducting": {"300 K": [504, 311, 150, 24], "600 K": [615, 418, 228, 66], "900 K": [680, 482, 288, 114]}, "second": {"300 K": [487, 292, 120, 49], "600 K": [593, 396, 209, 98], "900 K": [705, 507, 313, 140]}, "third": {"300 K": [507, 313, 154, 36], "600 K": [634, 437, 250, 101], "900 K": [683, 485, 294, 149]}}, "conductivity_over_relaxation_time_1e18_per_ohm_m_s": {"300 K": [0.03, 0.3, 2.8, 16], "600 K": [0.023, 0.23, 2.1, 13], "900 K": [0.015, 0.15, 1.4, 9.6]}, "conductivity_over_relaxation_time_by_axis_1e18_per_ohm_m_s": {"best conducting": {"300 K": [0.045, 0.45, 4.4, 26], "600 K": [0.036, 0.35, 3.3, 19], "900 K": [0.023, 0.23, 2.2, 14]}, "second": {"300 K": [0.027, 0.27, 2.3, 14], "600 K": [0.017, 0.17, 1.5, 11], "900 K": [0.011, 0.11, 1.1, 8.1]}, "third": {"300 K": [0.019, 0.18, 1.8, 7.6], "600 K": [0.016, 0.16, 1.5, 7.6], "900 K": [0.011, 0.11, 0.99, 6.5]}}, "fermi_level_below_the_valence_band_top_eV": {"300 K": [-0.08, -0.02, 0.06, 0.22], "600 K": [-0.24, -0.12, 0.01, 0.18], "900 K": [-0.44, -0.26, -0.07, 0.14]}, "conductivity_mass_in_electron_masses": {"300 K": [0.93, 0.93, 1.0, 1.8], "600 K": [1.2, 1.2, 1.3, 2.2], "900 K": [1.9, 1.9, 2.0, 2.9]}, "seebeck_mass_in_electron_masses": {"300 K": [1.1, 1.1, 1.2, 1.1], "600 K": [1.3, 1.3, 1.3, 1.4], "900 K": [1.5, 1.5, 1.5, 1.7]}, "highest_power_factor_over_relaxation_time_1e10_W_per_m_K2_s": {"300 K": 6.0, "600 K": 13, "900 K": 17}, "doping_at_that_power_factor_per_cm3": {"300 K": 2e+20, "600 K": 3e+20, "900 K": 5e+20}, "seebeck_coefficient_at_that_power_factor_microvolt_per_K": {"300 K": 118, "600 K": 163, "900 K": 173}, "gap_of_these_bands_eV": 2.53}, "ground_state": {"method": "r²SCAN", "program": "dft", "energy_above_hull_meV_per_atom": 0, "magnetic_order": "none"}, "notes_on_the_results": {"notes": ["The bands are r²SCAN's, corrected by a fit to HSE06's own levels at 36 k-points. Near the edges the fit misses a point that is left out of it by about 4 meV, on average.", "The bands have a gap of 2.53 eV, against a gap of 1.85 eV in r²SCAN with spin–orbit coupling.", "Within 0.3 eV of their top, the valence bands have maxima at the zone-boundary point k = (0, 0.5, 0) (one valley) and at Γ (one valley, 0.07 eV lower). Here k is in the reciprocal axes of the conventional cell. Valleys with a barrier of under 15 meV between them count as one."]}, "run_times": {"this_property": ["r²SCAN+SOC single point with band energies, 5 runs (14 atoms, 36 k-points): from 16 s (bands at 6 k-points) to 59 s (bands at 95 k-points) on 16 vCPUs (AMD EPYC), summing to 2.6 min.", "Gaussian-process model of a hybrid's correction to the bands, 3 runs: 2 s each on 4 vCPUs (AMD EPYC), summing to 6 s.", "HSE06+SOC single point with band energies, 2 runs (14 atoms, 12 k-points, light settings): 2.5 min (bands at 12 k-points) and 3.9 min (bands at 18 k-points) on 16 vCPUs (AMD EPYC).", "BoltzTraP2, band interpolation and Boltzmann transport (14 atoms, 24 bands, 178 irreducible k-points): 5 s on 4 vCPUs (AMD EPYC).", "BoltzTraP2, band interpolation and search for valleys (14 atoms, 24 bands, 178 irreducible k-points): 2 s on 4 vCPUs (AMD EPYC).", "Together these used 2.4 vCPU-hours."]}}